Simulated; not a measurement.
{"formula": "Cs2SrCaF6", "space_group": "P4/mmm", "property": "band gap", "method": {"name": "HSE06, without phonons or spin–orbit coupling, but for the values that name the coupling", "program": "dft"}, "values": {"band_gap_eV": 8.67, "gap_type": "direct", "valence_top_at": "Γ", "conduction_bottom_at": "Γ", "least_direct_gap_eV": 8.67, "band_gap_with_spin_orbit_eV": 8.63}, "structure": {"cell": {"a": 4.653, "c": 9.263}, "sites": [["Cs", "2g", 0, 0, 0.2575], ["Sr", "1c", 0.5, 0.5, 0], ["Ca", "1d", 0.5, 0.5, 0.5], ["F", "2e", 0, 0.5, 0.5], ["F", "2f", 0, 0.5, 0], ["F", "2h", 0.5, 0.5, 0.2608]], "relaxed_in": "r²SCAN", "starting_structure": "a calculated one from the Alexandria database"}, "ground_state": {"method": "r²SCAN", "program": "dft", "energy_above_hull_meV_per_atom": 21, "band_gap_eV": 7.46, "magnetic_order": "none"}, "notes_on_the_results": {"notes": ["The gap with spin–orbit coupling is HSE06's, less the 0.04 eV that the coupling takes from the gap in r²SCAN on this structure."], "on_the_method": {"known_error": "In our tests on 19 halides to which it gave over 6 eV, HSE06 was 2 eV narrower than the measured gap on average."}}, "run_times": {"this_property": ["HSE06 single point with band energies (10 atoms, 32 k-points, bands at 1 k-point): 7 s on 16 vCPUs (Intel Xeon).", "r²SCAN+SOC single point with band energies (10 atoms, 75 k-points, with a search for the band edges over many further k-points): 8 s on 16 vCPUs (Intel Xeon).", "Together these used 4.0 vCPU-minutes.", "Of these, the runs added for a study of the band edges with spin–orbit coupling (methods run: r²SCAN+SOC) used 2.1 vCPU-minutes.", "A calculation may also rest on runs that weren't added for it."]}}